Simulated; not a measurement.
{"formula": "K4NaPa3Se8", "space_group": "R-3m", "property": "electric field gradients and quadrupole couplings", "method": {"name": "r²SCAN+rVV10", "program": "dft", "known_error": "In our tests on 74 crystals, none a known magnet or with a U, 83 quadrupole couplings lay typically 10% from the measured ones, but small ones can be far off, and in four salts with nearly degenerate d orbitals Fe's Mössbauer splittings were mostly 1.6 to 3 times too large."}, "notes": ["The gradients are for atoms at rest. Vzz is the tensor's principal value of largest size. A coupling is the size of eQVzz/h, for the isotope's tabulated quadrupole moment Q (Stone, IAEA, INDC(NDS)-0833, 2021). A site's number counts its element's sites in the structure's order.", "Spin–orbit coupling is left out, which can move the gradients at and beside Pa. In our tests it moved some heavy elements' by next to nothing, and Bi's in Bi₂Se₃ by over half.", "The gradients are those of the magnetic state, whose order, uneven filling of the orbitals or slight distortion can give a site a gradient or an asymmetry that the structure's symmetry forbids. Where it makes a site's atoms differ, the largest is given. An NQR line leaves out the hyperfine field of that order, which would split it.", "The remaining notes are on the crystal's structure and ground state.", "Few compounds of Pa have been made, so a missing competing phase is likelier than usual.", "A partly filled 5f shell has several states in r²SCAN, and a calculation can end in one that is up to 0.1 eV per atom above the lowest, with another gap and another ranking of the magnetic orders.", "r²SCAN puts the filled 5f levels of protactinium too high and the empty ones too low, which can close a gap, and then makes its magnetic order unreliable.", "r²SCAN+rVV10 can give a metal moments that are too large, or that the real one lacks, and can choose the wrong order."], "caution": "The crystal's structure or ground state is in some doubt; see the notes after the results.", "values": {"sites": {"K1": {"Vzz_1e21_V_per_m2": -1.66, "asymmetry": 0.0, "isotope": "39K", "quadrupole_coupling_size_MHz": 2.43, "highest_NQR_line_MHz": 1.21}, "K2": {"Vzz_1e21_V_per_m2": -1.25, "asymmetry": 0.28, "isotope": "39K", "quadrupole_coupling_size_MHz": 1.82, "highest_NQR_line_MHz": 0.923}, "Na": {"Vzz_1e21_V_per_m2": 0.17, "asymmetry": 0.0, "Vzz_axis": "along c", "isotope": "23Na", "quadrupole_coupling_size_MHz": 0.438, "highest_NQR_line_MHz": 0.219}, "Pa": {"Vzz_1e21_V_per_m2": null}, "Se1": {"Vzz_1e21_V_per_m2": -0.52, "asymmetry": 0.0}, "Se2": {"Vzz_1e21_V_per_m2": -1.71, "asymmetry": 0.34}}}, "structure": {"cell": {"a": 8.469, "c": 22.789}, "sites": [["K", "3a", 0, 0, 0], ["K", "9e", 0.5, 0, 0], ["Na", "3b", 0, 0, 0.5], ["Pa", "9d", 0.5, 0, 0.5], ["Se", "6c", 0, 0, 0.2377], ["Se", "18h", 0.1605, 0.8395, 0.0966]], "relaxed_in": "r²SCAN+rVV10", "starting_structure": "a calculated one from the Alexandria database"}, "ground_state": {"method": "r²SCAN+rVV10", "program": "dft", "energy_above_hull_meV_per_atom": 25, "magnetic_order": "ferromagnetic", "kind_of_order_is_decided_in_this_method": false}, "notes_on_the_results": {"notes": ["In 10²¹ V/m², Vzz comes out as +6.15 (asymmetry 0.75) at Pa. That isn't given as a value, since the f shell may be partly filled, and this calculation can't be relied on for which of its orbitals are filled.", "At K1, K2, Se1 and Se2, a coarser mesh of k-points may change the gradient by up to a quarter, or by 0.04 × 10²¹ V/m² where it is small.", "The remaining notes are on the crystal's structure and ground state.", "The ground state's moments on protactinium are the spins alone, without the orbital moments that spin–orbit coupling brings. The real moments on protactinium, and their order, may be quite different, or they may vanish.", "The magnetic order is undecided, since the lowest states are too close to rank with confidence."]}, "run_times": {"this_property": ["r²SCAN+rVV10 single point with electric field gradients, 2 runs (16 atoms, spin-polarised): 1.9 min (6×6×6 k-mesh) and 4.7 min (432 k-points) on 16 vCPUs (Intel Xeon)."]}}